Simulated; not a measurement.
{"property": "formation energy and charge levels of a defect in a 2D semiconductor or insulator", "host": "monolayer SnS₂ (1T)", "formula": "SnS2", "defect": "Cr on a site of S", "symbol": "Cr_S", "series": ["Atoms on a site of S, in monolayer SnS₂, with what is put in changing", "Monolayers with Cr on the site of an anion, with the host changing"], "method": "Plane-wave PAW DFT in our DFT code, on a free-standing monolayer that repeats only in its plane, with no symmetry and no vibrations. r²SCAN+rVV10 made 122 rough relaxations in a cell of 36 sites at one k-point, from different sites, remade bonds, random moves and net spins, and from the lowest neutral shapes among 120 relaxations in a learned potential. The search had no starts from the learned potential PET-MAD. In 3,051 other cases its starts gave a neutral form over 0.1 eV (4% of a typical gap) below the other first starts' in 1.0%, and such a form of another defect in 2.4%. That test covered only neutral states. r²SCAN+rVV10 relaxed the lowest few at each charge in the main cell of 108 sites at Γ, and HSE06, which has no dispersion here, relaxed the lowest few of those, and each charge's shape at the next. r²SCAN+rVV10 also tried HSE06's lowest. rev-vdW-DF2 relaxed only r²SCAN+rVV10's lowest, or failing that HSE06's. Each of these three functionals has its own lattice, which is held. Forces were brought under 0.025 eV/Å. The charges from −2 to +2 were tried. The screened hybrid is a single point on HSE06's structure. It is r²SCAN with a share of exact exchange that follows the sheet's calculated screening, from 13% at short range to 100% at long range. Spin–orbit coupling is only in the values that name it, which are single points with any moment along the normal. Each listed charge's lowest state in the main cell was tested by our DFT code's search for lower electronic states. A charged cell is corrected to a lone defect by our own form of the dielectric-slab correction (after Komsa and others, Phys. Rev. X 4, 031044), with r²SCAN+rVV10's static polarisabilities and the far atoms' potentials.", "lab_check_and_known_error": "This kind missed its lab check for levels, sites and ionisation energies, and passed it for the type of doping. The levels were measured by tunnelling in Mo and W dichalcogenides on substrates, while these sheets are free, and are themselves uncertain by 0.1 to 0.35 eV. With spin–orbit shifts added, HSE06's one-electron levels missed 21 measured depths by 0.30 eV on average (14% of the gap, against a mark of 10%), mostly by being shallower, and ordered 87% of clearly different pairs rightly. Its charge transition levels missed 12 by 0.29 eV (15%), the screened hybrid's by 0.27 (14%), and both ordered only 55% rightly. HSE06 had the measured type of doping in 24 of 26 cases, and the site, shape or spin in 10 of 14, some of them measured on thicker crystals, and two hosts' ionisation energies missed by 3% on average. Before doubtful measurements were set aside those were 25 of 29, 10 of 15 and, for three hosts, 6%. No formation energy was checked against a measurement. In r²SCAN+rVV10, and mostly in Mo and W dichalcogenides, a cell about twice as large moved formation energies and levels by 0.02 eV on average (under 1% of the mean energy or gap), though a shallow carrier's can move by 0.2. In that functional VASP repeated 49 formation energies to 0.02 eV on average (0.7% of their mean size), and 99 levels to under 0.01 eV (0.3% of the gap). In 59 cases from across this kind, a search with three times the starts found an HSE06 state that was over 0.1 eV lower (4% of a typical gap) at 10 of 195 charges, by up to 0.85 eV, though at none in a Mo or W dichalcogenide.", "definitions": "A defect counts as named while its guests stay near their sites and no other atom leaves its own by most of a bond. Other defects of the same atoms, such as swaps, weren't searched in full. Charge transition levels are thermodynamic, between the lowest shapes and spins found at each charge, and include the weakly screened energy of charging a sheet in vacuum. Of the band gaps, only the screened hybrid's and G₀W₀'s have that energy too, so a level just beyond another method's edge (a negative depth) can be inside a free sheet's gap. The screened hybrid's depths can be a few tenths of an eV too large, as its gap is mostly wider than G₀W₀'s and lacks spin–orbit coupling. A substrate or a dielectric would narrow the gap, and make donors and acceptors shallower. A carrier spreads over the cell if its mean weight on the outer half of the atoms is over 60% of that on all. A charge that is only such a carrier isn't counted, and a method that doesn't hold a charge has no value for its levels. A defect that is positive at mid-gap acts as a donor, and one that is negative as an acceptor, while a neutral one may still be a deep trap. There two charges are given where a level lies within 0.1 eV, and a neutral defect's spread carrier counts as given up. The screening length is 2π times the in-plane polarisability. One-electron levels are Kohn–Sham eigenvalues above that method's valence band, aligned by the far atoms with no charge correction. They're among the ten bands on either side of the last filled one, less those that spread over the cell. Without spin or spin–orbit coupling each holds two electrons. HSE06's solid reservoirs have r²SCAN+rVV10's cells, which are scaled to its own minimum unless they hold layers, chains or molecules. In a limit that is rich in one of the host's elements, the monolayer sets the other's, and no further compound is considered. A method in which the monolayer is unstable against its elements has no such limits. Heights count from the bent sheet, and nearest atoms are in Å from the defect's middle, with z along the normal. Moments are Hirshfeld's. A small v is a vacancy.", "notes": ["The functionals differ over magnetic metals, and HSE06 suits them least, so formation energies from metallic Cr are less sure, though the levels don't rest on that. In HSE06, r²SCAN+rVV10 and rev-vdW-DF2 that metal has 3.2, 2.4 and 0.7 μB, and a cohesion of 2.8, 3.7 and 4.3 eV an atom.", "In HSE06 and r²SCAN+rVV10 neutral Cr_S is metastable, since the same atoms are lower as another defect, which is described at the end. No barrier between them was calculated, and no other neutral value is of that form.", "Cr_S(+2) fits the model of its charge poorly, so its correction is less sure.", "Cr_S(0) is counted, in r²SCAN+rVV10 and the runs that start from it, with a net spin of 2 μB and another shape. There: One S lies 0.23 Å beyond the sheet's outer plane of atoms, bridging two atoms, with 1 Cr at 2.32 Å and 2 Sn at 2.44 and 2.87 Å. One Cr lies 0.18 Å beyond the sheet's outer plane of atoms, in a hollow, with 3 S at 2.28, 2.32 and 2.37 Å and 2 Sn at 2.58 and 3.33 Å. A site of S is empty, and around it Sn–Sn is 3.63 and 3.67 (×2) Å, against 3.66 Å in the perfect sheet. A site of S is empty, and around it Sn–Sn is 3.72, 3.94 and 3.98 Å, against 3.66 Å in the perfect sheet. Those two sites are 3.66 Å apart, in one plane of atoms. Of the host's atoms, these have drawn apart: S–Sn from 2.57 to 3.25 Å and S–Sn from 2.57 to 3.46 Å. The sheet bends by 0.3 Å across the cell.", "Cr_S(0) has another spin within 0.05 eV in HSE06, so its spin is undecided.", "At the charge 0 the atoms ended as another defect than HSE06's, or didn't settle, in rev-vdW-DF2, so those values are left out.", "At the charge -2, HSE06 didn't hold a further electron at the defect.", "The charge +3 wasn't tried, and may be stable too."], "host_values": {"lattice_constants_Å": {"HSE06": [3.66], "r²SCAN+rVV10": [3.655], "rev-vdW-DF2": [3.683]}, "bonds_in_HSE06_Å": {"Sn–S": [2.56]}, "band_gap_eV": {"HSE06": 2.52, "screened hybrid": 3.58, "r²SCAN+rVV10": 1.95, "rev-vdW-DF2": 1.48, "r²SCAN+rVV10 with spin–orbit coupling": 1.96, "G₀W₀ from r²SCAN, on HSE06's structure": 3.38}, "valence_band_from_the_vacuum_eV": {"HSE06": -7.44, "screened hybrid": -8.03, "r²SCAN+rVV10": -7.11, "rev-vdW-DF2": -6.95, "r²SCAN+rVV10 with spin–orbit coupling": -7.11}, "static_screening_length_in_r²SCAN+rVV10_Å": 46.2, "carriers_trapped_by_the_perfect_sheet": {"about": "In the same cells and methods, the sheet with no defect was searched for a pair of holes or of electrons that traps itself, from joined atoms and broken bonds, and in HSE06 for a single carrier, from a few distortions. A positive depth means that they are lower trapped than in the band, and a negative one that the state is metastable. No barrier to trapping was calculated, and none of this was checked against a measurement.", "states": [{"carriers": "two holes", "structure_in_HSE06": "Of the host's atoms, these have drawn together: S–S from 3.66 to 2.11 Å. Of the host's atoms, these have drawn apart: S–Sn from 2.56 to 3.73 Å and S–Sn from 2.56 to 3.74 Å. The sheet bends by 0.2 Å across the cell.", "transition": "(+2/0)", "above_the_valence_band_eV": {"HSE06": 0.08, "screened hybrid": 0.51, "r²SCAN+rVV10": -0.37}}]}, "formation_energy_eV_per_formula_unit": {"HSE06": -1.36, "r²SCAN+rVV10": -1.38, "rev-vdW-DF2": -1.11}}, "formation_energy_when_neutral_eV": {"caution": "Some of these results are doubtful; see the notes after them.", "from bcc Cr and α-S": {"HSE06": 2.36, "r²SCAN+rVV10": 2.85}, "on the two limits": "They are lower bounds, since a guest's own compounds with the host's elements may form first, which can raise them by several eV.", "Sn-rich, with Cr from bcc Cr": {"HSE06": 1.68, "r²SCAN+rVV10": 2.16}, "S-rich, with Cr from bcc Cr": {"HSE06": 2.36, "r²SCAN+rVV10": 2.85}, "notes_on_the_results": {"caution": ["At the charge 0, r²SCAN+rVV10 has another shape or spin than HSE06, and rev-vdW-DF2 starts from that. At the charge 0 the same atoms were 1.9 eV lower as another defect, in HSE06, which isn't counted."]}}, "charge_with_the_Fermi_level_at_mid_gap": {"HSE06": "+1", "screened hybrid": "+1", "r²SCAN+rVV10": "+1"}, "charges_stable_within_the_gap": {"HSE06": [2, 1, 0, -1], "screened hybrid": [2, 1, 0, -1]}, "charge_transition_levels": [{"transition": "(+2/+1)", "caution": "Some of these results are doubtful; see the notes after them.", "from_the_vacuum_eV": {"HSE06": -6.67, "screened hybrid": -6.84, "r²SCAN+rVV10": -6.98, "rev-vdW-DF2": -7.18, "r²SCAN+rVV10 with spin–orbit coupling": -6.98}, "above_the_valence_band_eV": {"HSE06": 0.78, "screened hybrid": 1.18, "r²SCAN+rVV10": 0.13, "rev-vdW-DF2": -0.24, "r²SCAN+rVV10 with spin–orbit coupling": 0.13}, "below_the_conduction_band_eV": {"HSE06": 1.75, "screened hybrid": 2.4, "r²SCAN+rVV10": 1.82, "rev-vdW-DF2": 1.72, "r²SCAN+rVV10 with spin–orbit coupling": 1.83}, "notes_on_the_results": {"caution": ["At the charge +2 the same atoms were 0.3 eV lower as another defect, in r²SCAN+rVV10's rough search, which isn't counted."]}}, {"transition": "(+1/0)", "caution": "Some of these results are doubtful; see the notes after them.", "from_the_vacuum_eV": {"HSE06": -5.68, "screened hybrid": -5.72, "r²SCAN+rVV10": -5.75, "r²SCAN+rVV10 with spin–orbit coupling": -5.74}, "above_the_valence_band_eV": {"HSE06": 1.76, "screened hybrid": 2.31, "r²SCAN+rVV10": 1.37, "r²SCAN+rVV10 with spin–orbit coupling": 1.37}, "below_the_conduction_band_eV": {"HSE06": 0.76, "screened hybrid": 1.28, "r²SCAN+rVV10": 0.58, "r²SCAN+rVV10 with spin–orbit coupling": 0.59}, "notes_on_the_results": {"caution": ["At the charge 0, r²SCAN+rVV10 has another shape or spin than HSE06, and rev-vdW-DF2 starts from that. At the charge 0 the same atoms were 1.9 eV lower as another defect, in HSE06, which isn't counted."]}}, {"transition": "(0/-1)", "caution": "Some of these results are doubtful; see the notes after them.", "from_the_vacuum_eV": {"HSE06": -5.34, "screened hybrid": -5.49, "r²SCAN+rVV10": -5.47, "r²SCAN+rVV10 with spin–orbit coupling": -5.47}, "above_the_valence_band_eV": {"HSE06": 2.1, "screened hybrid": 2.54, "r²SCAN+rVV10": 1.64, "r²SCAN+rVV10 with spin–orbit coupling": 1.64}, "below_the_conduction_band_eV": {"HSE06": 0.42, "screened hybrid": 1.05, "r²SCAN+rVV10": 0.31, "r²SCAN+rVV10 with spin–orbit coupling": 0.31}, "notes_on_the_results": {"caution": ["At the charge 0, r²SCAN+rVV10 has another shape or spin than HSE06, and rev-vdW-DF2 starts from that. At the charge 0 the same atoms were 1.9 eV lower as another defect, in HSE06, which isn't counted. At the charge -1 the same atoms were 1.1 eV lower as another defect, in r²SCAN+rVV10's rough search, which isn't counted."]}}], "agreement_of_the_methods": "HSE06 and r²SCAN+rVV10 agree on the sign of the formation energy from the elements, and span 0.49 eV, or 17% of the largest. HSE06, screened hybrid and r²SCAN+rVV10 agree on its charge at mid-gap. From the vacuum, the 4 functionals' (+2/+1) levels span 0.51 eV, or 20% of HSE06's gap. From the vacuum, the 3 functionals' (+1/0) levels span 0.07 eV, or 3% of HSE06's gap. From the vacuum, the 3 functionals' (0/-1) levels span 0.15 eV, or 6% of HSE06's gap.", "states": [{"charge": 2, "method": "HSE06", "net_spin_μB": 4, "structure": "One Sn lies 1.21 Å along the normal and 0.44 Å sideways from a site of Sn, with 4 S at 2.34, 2.40, 2.42 and 2.53 Å and 1 Cr at 3.04 Å. From it, that site's other neighbours are 1 S at 3.77 Å. One S lies 0.13 Å outwards and 1.12 Å sideways from a site of S, with 2 Sn at 2.45 and 2.62 Å and 1 Cr at 2.46 Å. From it, that site's other neighbours are 1 Sn at 3.85 Å. One Cr lies 0.08 Å beyond the sheet's outer plane of atoms, in a hollow, with 3 S at 2.39, 2.41 and 2.46 Å and 2 Sn at 3.04 and 3.29 Å. A site of S is empty, and around it Sn–Sn is 3.64 Å, against 3.66 Å in the perfect sheet. Of the host's atoms, these have drawn apart: S–Sn from 2.56 to 3.17 Å. The sheet bends by 0.3 Å across the cell.", "largest_moments_μB": ["Cr 3.85", "S 0.06"], "Bader_charges_e": ["Sn +1.56", "S -0.88", "Cr +1.10"], "one_electron_levels_in_the_gap_eV": {"HSE06": ["0.44: up, filled, 64% on S, 23% on Sn, 13% on Cr", "0.48: down, filled, 66% on S, 27% on Sn, 7% on Cr"], "r²SCAN+rVV10 with spin–orbit coupling": ["0.03: filled", "0.42 (×2): filled", "1.79: empty"]}, "charge_correction_eV": 2.47, "nearest_atoms": ["Sn -1.41 -0.25 -1.42", "S 1.90 1.26 1.47", "Cr -0.21 0.01 1.36", "S -2.39 -0.87 0.82", "Sn 0.75 -2.97 0.35", "S -1.20 -2.49 -2.11", "S -1.22 2.17 1.45", "S -3.18 1.26 -1.98", "S 0.64 1.01 -1.68", "Sn 2.80 -0.05 -0.40", "Sn 0.63 3.09 0.09", "Sn 4.66 3.30 -0.28", "S 2.53 4.04 -1.33", "S 4.45 -1.00 1.32", "Sn -2.85 -3.26 -0.28", "S 0.78 5.21 1.51", "S 4.46 5.19 1.40", "S 6.19 2.14 1.32", "Sn -4.88 0.08 -0.38", "S 2.70 -4.14 1.57", "S 2.67 -2.14 -1.55", "Sn -2.95 3.22 -0.14", "S 4.50 1.15 -1.64", "S -1.27 -4.22 1.46", "S -4.72 -2.09 -1.60"], "next_states_found": [{"higher_by_eV": {"HSE06": 0.88}, "net_spin_μB": 6, "structure": "One Cr lies 0.53 Å beyond the sheet's outer plane of atoms, bridging two atoms, with 2 S at 2.50 Å and 2 Sn at 2.88 Å. A site of S is empty, and around it Sn–Sn is 3.88 and 3.94 (×2) Å, against 3.66 Å in the perfect sheet."}]}, {"charge": 1, "method": "HSE06", "net_spin_μB": 3, "structure": "One S lies 0.10 Å outwards and 1.35 Å sideways from a site of S, with 2 Sn at 2.44 and 2.62 Å and 1 Cr at 2.50 Å. From it, that site's other neighbours are 1 Sn at 4.04 Å. One Cr lies 0.17 Å beyond the sheet's outer plane of atoms, in a hollow, with 3 S at 2.35, 2.41 and 2.50 Å and 2 Sn at 2.62 and 3.29 Å. A site of S is empty, and around it Sn–Sn is 3.68, 3.73 and 3.83 Å, against 3.66 Å in the perfect sheet. Those two sites are 3.66 Å apart, in one plane of atoms. Of the host's atoms, these have drawn apart: S–Sn from 2.56 to 3.03 Å, S–Sn from 2.56 to 3.14 Å and S–Sn from 2.56 to 3.44 Å. The sheet bends by 0.3 Å across the cell.", "largest_moments_μB": ["Cr 3.46", "Sn -0.14", "S -0.08", "S -0.07"], "Bader_charges_e": ["S -0.89", "Cr +1.07"], "one_electron_levels_in_the_gap_eV": {"HSE06": ["0.56: up, filled, 64% on S, 24% on Sn, 12% on Cr", "0.51: down, filled, 67% on S, 23% on Sn, 10% on Cr", "0.79: down, filled, 56% on S, 30% on Sn, 14% on Cr"], "r²SCAN+rVV10 with spin–orbit coupling": ["0.12: filled", "0.45: filled", "0.54: filled", "0.64: filled", "1.84: empty"]}, "charge_correction_eV": 0.65, "nearest_atoms": ["S 0.57 0.57 1.28", "Cr -1.65 -0.59 1.35", "Sn -0.47 -3.49 0.34", "S -2.38 1.65 1.35", "S -3.86 -1.55 1.31", "Sn 1.58 -0.53 -0.64", "Sn -0.52 2.49 -0.12", "Sn -2.21 -0.65 -1.21", "Sn 3.53 2.78 -0.34", "S 3.26 -1.48 1.19", "S 1.44 3.55 -1.41", "S -0.29 0.67 -2.08", "S -0.37 4.59 1.38", "S 3.32 4.64 1.35", "S 5.04 1.61 1.26", "S 1.55 -4.66 1.54", "S 1.45 -2.70 -1.62", "S -2.40 -4.79 1.55", "S 3.41 0.64 -1.72"], "next_states_found": [{"higher_by_eV": {"HSE06": 0.48}, "net_spin_μB": 5, "structure": "One Cr lies 0.47 Å outwards and 1.25 Å sideways from a site of S, with 2 S at 2.52 and 2.54 Å and 2 Sn at 2.80 and 2.94 Å. From it, that site's other neighbours are 1 Sn at 3.96 Å. The sheet bends by 0.4 Å across the cell."}, {"higher_by_eV": {"HSE06": 0.56}, "net_spin_μB": 5, "structure": "One Sn lies 1.21 Å along the normal and 0.45 Å sideways from a site of Sn, with 4 S at 2.36, 2.38, 2.44 and 2.50 Å and 1 Cr at 3.05 Å. From it, that site's other neighbours are 1 S at 3.70 Å. One S lies 0.11 Å outwards and 1.03 Å sideways from a site of S, with 2 Sn at 2.46 and 2.61 Å and 1 Cr at 2.47 Å. From it, that site's other neighbours are 1 Sn at 3.75 Å. One Cr lies 0.05 Å outwards and 1.36 Å sideways from a site of S, with 3 S at 2.41 (×2) and 2.47 Å and 2 Sn at 3.05 and 3.26 Å. From it, that site's other neighbours are 1 Sn at 3.41 Å. Of the host's atoms, these have drawn apart: S–Sn from 2.56 to 3.09 Å. The sheet bends by 0.2 Å across the cell."}]}, {"charge": 0, "method": "HSE06", "net_spin_μB": 4, "structure": "One Sn lies 1.29 Å along the normal and 0.34 Å sideways from a site of Sn, with 4 S at 2.36, 2.40 (×2) and 2.59 Å and 1 Cr at 2.88 Å. From it, that site's other neighbours are 1 S at 3.63 Å. One Cr lies 0.24 Å inwards and 1.12 Å sideways from a site of S, with 2 S at 2.43 and 2.53 Å and 3 Sn at 2.81, 2.88 and 2.96 Å. Those two sites are 2.56 Å apart. Of the host's atoms, these have drawn apart: S–Sn from 2.56 to 3.04 Å and S–Sn from 2.56 to 3.24 Å. The sheet bends by 0.4 Å across the cell.", "largest_moments_μB": ["Cr 3.99", "S 0.07", "S -0.06", "S 0.06"], "Bader_charges_e": ["Sn +1.53", "Cr +0.92"], "one_electron_levels_in_the_gap_eV": {"HSE06": ["0.12: up, filled, 86% on S, 7% on Cr, 7% on Sn", "0.60: up, filled, 65% on S, 19% on Sn, 16% on Cr", "0.79: up, filled, 58% on S, 24% on Cr, 18% on Sn", "0.62: down, filled, 69% on S, 22% on Sn, 9% on Cr", "1.00: down, filled, 62% on S, 30% on Sn, 8% on Cr"], "r²SCAN+rVV10 with spin–orbit coupling": ["0.05: filled", "0.10 (×3): filled", "0.22: filled", "0.36: filled", "0.50: filled", "0.72 (×2): filled", "1.31: filled", "1.85: empty"]}, "nearest_atoms": ["Sn 0.51 0.00 -1.53", "Cr -0.73 -0.18 1.06", "S 1.60 -0.76 0.70", "Sn -3.45 0.07 0.40", "S 0.41 -2.23 -2.32", "Sn -1.66 -2.83 0.10", "S -1.54 1.21 -1.67", "S 2.35 1.47 -2.00", "S 0.14 2.17 1.36", "Sn 1.99 -3.08 -0.47", "S -3.62 -1.93 -1.37", "Sn 1.99 3.34 -0.06", "S -3.42 -4.03 1.56", "Sn -1.62 3.32 0.02", "Sn 3.97 0.22 -0.40", "S -5.40 -0.94 1.70", "S 0.45 -4.07 1.26", "S -3.43 2.51 1.60", "S 3.93 -1.91 -1.73"], "next_states_found": [{"higher_by_eV": {"HSE06": 0.04}, "net_spin_μB": 2, "structure": "One S lies 0.20 Å beyond the sheet's outer plane of atoms, bridging two atoms, with 1 Cr at 2.36 Å and 2 Sn at 2.42 and 2.84 Å. One Cr lies 0.18 Å beyond the sheet's outer plane of atoms, in a hollow, with 3 S at 2.31, 2.36 and 2.39 Å and 1 Sn at 2.61 Å. A site of S is empty, and around it Sn–Sn is 3.68 Å, against 3.66 Å in the perfect sheet. A site of S is empty, and around it Sn–Sn is 3.73, 3.96 and 4.03 Å, against 3.66 Å in the perfect sheet. Those two sites are 3.66 Å apart, in one plane of atoms. Of the host's atoms, these have drawn apart: S–Sn from 2.56 to 3.02 Å, S–Sn from 2.56 to 3.05 Å, S–Sn from 2.56 to 3.26 Å and S–Sn from 2.56 to 3.51 Å. The sheet bends by 0.3 Å across the cell. Its moments are opposed (a broken-symmetry state), so this isn't a true gap between multiplets."}, {"higher_by_eV": {"HSE06": 0.05}, "net_spin_μB": 4, "structure": "One S lies 1.36 Å sideways from a site of S, with 2 Sn at 2.44 and 2.64 Å and 1 Cr at 2.48 Å. From it, that site's other neighbours are 1 Sn at 3.69 Å. One Cr lies 0.13 Å beyond the sheet's outer plane of atoms, in a hollow, with 3 S at 2.35, 2.41 and 2.48 Å and 2 Sn at 2.61 and 3.26 Å. A site of S is empty, and around it Sn–Sn is 3.68, 3.75 and 3.85 Å, against 3.66 Å in the perfect sheet. Those two sites are 3.66 Å apart, in one plane of atoms. Of the host's atoms, these have drawn apart: S–Sn from 2.56 to 3.04 Å, S–Sn from 2.56 to 3.18 Å and S–Sn from 2.56 to 3.42 Å. The sheet bends by 0.4 Å across the cell."}]}, {"charge": -1, "method": "HSE06", "net_spin_μB": 3, "structure": "One Sn lies 1.19 Å along the normal and 0.11 Å sideways from a site of Sn, with 3 S at 2.44 (×2) and 2.47 Å and 1 Cr at 2.59 Å. From it, that site's other neighbours are 2 S at 3.29 Å. One Cr lies 0.17 Å inwards and 1.32 Å sideways from a site of S, with 2 S at 2.43 Å and 3 Sn at 2.59 and 3.00 (×2) Å. Those two sites are 2.57 Å apart. Of the host's atoms, these have drawn apart: S–Sn from 2.56 to 3.02 Å and S–Sn from 2.56 to 3.03 Å. The sheet bends by 0.2 Å across the cell.", "largest_moments_μB": ["Cr 3.63", "Sn -0.13", "S -0.09", "S -0.09", "S -0.07"], "Bader_charges_e": ["Sn +1.20", "Cr +0.90"], "one_electron_levels_in_the_gap_eV": {"HSE06": ["0.13 (×2): up, filled, 92% on S, 8% on Sn", "0.62: up, filled, 67% on S, 20% on Sn, 13% on Cr", "0.91: up, filled, 58% on S, 23% on Cr, 19% on Sn", "0.58: down, filled, 70% on S, 21% on Sn, 9% on Cr", "1.05: down, filled, 53% on S, 30% on Sn, 17% on Cr", "1.14: down, filled, 63% on S, 30% on Sn, 7% on Cr"], "r²SCAN+rVV10 with spin–orbit coupling": ["0.03: filled", "0.11 (×4): filled", "0.15: filled", "0.20 (×2): filled", "0.56: filled", "0.62: filled", "0.86 (×2): filled", "1.06: filled"]}, "charge_correction_eV": 0.56, "nearest_atoms": ["Sn 0.00 -0.89 -1.37", "Cr 0.00 -0.21 1.12", "S -1.78 -1.86 1.22", "S 1.78 -1.86 1.22", "Sn -1.71 2.05 0.13", "Sn 1.71 2.05 0.13", "S 2.13 0.04 -2.09", "S -2.13 0.04 -2.09", "S 0.00 -3.32 -1.82", "Sn 1.83 -4.09 -0.12", "Sn -1.83 -4.09 -0.12", "S 0.00 3.31 -1.45", "S -1.82 4.26 1.56", "S 1.82 4.26 1.56", "Sn -3.66 -0.94 -0.24", "Sn 3.66 -0.94 -0.24", "S 3.84 0.98 1.41", "S -3.84 0.98 1.41"], "next_states_found": [{"higher_by_eV": {"HSE06": 0.52}, "net_spin_μB": 5, "structure": "One Sn lies 1.27 Å along the normal and 0.35 Å sideways from a site of Sn, with 4 S at 2.38 (×2), 2.40 and 2.55 Å and 1 Cr at 2.90 Å. From it, that site's other neighbours are 1 S at 3.61 Å. One Cr lies 0.24 Å inwards and 1.06 Å sideways from a site of S, with 2 S at 2.39 and 2.54 Å and 3 Sn at 2.78, 2.90 and 2.94 Å. Those two sites are 2.56 Å apart. Of the host's atoms, these have drawn apart: S–Sn from 2.56 to 3.02 Å and S–Sn from 2.56 to 3.21 Å. The sheet bends by 0.4 Å across the cell."}]}], "lowest_neutral_shapes_of_the_search": [{"method": "r²SCAN+rVV10, roughly, in the small cell", "above_the_lowest_eV": 0.0, "net_spin_μB": 2, "structure": "One S lies 0.23 Å beyond the sheet's outer plane of atoms, bridging two atoms, with 1 Cr at 2.31 Å and 2 Sn at 2.44 and 2.86 Å. One Cr lies 0.18 Å beyond the sheet's outer plane of atoms, in a hollow, with 3 S at 2.29, 2.31 and 2.38 Å and 2 Sn at 2.58 and 3.31 Å. A site of S is empty, and around it Sn–Sn is 3.62 and 3.67 (×2) Å, against 3.66 Å in the perfect sheet. A site of S is empty, and around it Sn–Sn is 3.76, 3.92 and 3.94 Å, against 3.66 Å in the perfect sheet. Those two sites are 3.65 Å apart, in one plane of atoms. Of the host's atoms, these have drawn apart: S–Sn from 2.57 to 3.07 Å, S–Sn from 2.57 to 3.27 Å and S–Sn from 2.57 to 3.47 Å. The sheet bends by 0.3 Å across the cell."}, {"method": "r²SCAN+rVV10, roughly, in the small cell", "above_the_lowest_eV": 0.03, "net_spin_μB": 4, "structure": "One Sn lies 1.17 Å along the normal and 0.26 Å sideways from a site of Sn, with 4 S at 2.40 (×2), 2.42 and 2.69 Å and 1 Cr at 2.76 Å. From it, that site's other neighbours are 1 S at 3.45 Å. One Cr lies 0.17 Å inwards and 1.13 Å sideways from a site of S, with 2 S at 2.41 and 2.47 Å and 3 Sn at 2.76, 2.82 and 2.96 Å. Those two sites are 2.58 Å apart. The sheet bends by 0.2 Å across the cell."}, {"method": "r²SCAN+rVV10, roughly, in the small cell", "above_the_lowest_eV": 0.08, "net_spin_μB": 4, "structure": "One Cr lies 1.04 Å sideways from a site of S, with 2 S at 2.46 Å and 3 Sn at 2.73 and 2.87 (×2) Å. The sheet bends by 0.2 Å across the cell."}, {"method": "r²SCAN+rVV10, roughly, in the small cell", "above_the_lowest_eV": 0.2, "net_spin_μB": 2, "structure": "One Cr lies 0.07 Å beyond the sheet's outer plane of atoms, with 2 S at 2.30 and 2.33 Å and 2 Sn at 2.56 and 3.11 Å. A site of S is empty, and around it Sn–Sn is 3.49, 3.64 and 3.70 Å, against 3.66 Å in the perfect sheet. Of the host's atoms, these have drawn apart: S–Sn from 2.57 to 3.23 Å and S–Sn from 2.57 to 3.29 Å. The sheet bends by 0.2 Å across the cell."}], "the_same_neutral_atoms_as_another_defect": {"lower_by_eV": {"HSE06": 1.94, "r²SCAN+rVV10": 1.68}, "method": "HSE06", "net_spin_μB": 4, "structure": "One Sn lies 1.60 Å beyond the sheet's outer plane of atoms, in line with a site of Sn along the normal, with 3 S at 2.52, 2.61 and 2.74 Å and 1 Cr at 3.13 Å. One Cr lies 0.08 Å along the normal and 0.08 Å sideways from a site of Sn, with 5 S at 2.43 (×2), 2.45, 2.48 and 2.86 Å and 1 Sn at 3.13 Å. A site of S is empty, and around it Sn–Sn is 3.77 Å, against 3.66 Å in the perfect sheet. Those two sites are 2.56 Å apart. The sheet bends by 0.3 Å across the cell."}, "run_times": ["r²SCAN+rVV10 single point in our DFT code (36 atoms): 12 s on 4 vCPUs (AMD EPYC).", "r²SCAN+rVV10 rough relaxations of the search, up to eight in turn, in our DFT code, 25 runs (36 atoms): 59 to 1,621 s each on 4 vCPUs (AMD EPYC 9755).", "relaxations with a learned potential, and not DFT (36 atoms): 9 s on one shared H100.", "r²SCAN+rVV10 single point in our DFT code, 6 runs (108 atoms): 27 to 133 s each on 16 vCPUs (AMD EPYC, AMD EPYC 9755, Intel Xeon 6975P-C).", "r²SCAN+rVV10 relaxation in our DFT code, 15 runs (108 atoms): 225 to 451 s each on 16 vCPUs (AMD EPYC 9755, Intel Xeon 6975P-C).", "HSE06 single point in our DFT code (108 atoms): 14 s on one H100.", "HSE06 relaxation in our DFT code, 20 runs (108 atoms): 15 to 47 s each on one H100.", "r²SCAN+rVV10 search for a lower electronic state in our DFT code, 6 runs (108 atoms): 347 to 467 s each on 16 vCPUs (AMD EPYC 9755).", "HSE06 search for a lower electronic state in our DFT code, 6 runs (108 atoms): 33 to 42 s each on one H100.", "screened hybrid single point in our DFT code (108 atoms): 26 s on one H200.", "screened hybrid single point with a search for a lower electronic state in our DFT code, 4 runs (108 atoms): 79 to 86 s each on one H100.", "rev-vdW-DF2 single point in our DFT code (108 atoms): 23 s on 16 vCPUs (AMD EPYC).", "rev-vdW-DF2 relaxation with a search for a lower electronic state in our DFT code, 4 runs (108 atoms): 256 to 603 s each on 16 vCPUs (AMD EPYC 9755).", "r²SCAN+rVV10 spin–orbit single point in our DFT code (108 atoms): 13 s on one H200.", "r²SCAN+rVV10 spin–orbit single point with a search for a lower electronic state in our DFT code, 4 runs (108 atoms): 25 to 34 s each on one H100."]}